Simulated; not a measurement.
{"formula": "Ca2LuSe3", "space_group": "P-3m1", "property": "Bader charges", "method": {"name": "r²SCAN, with Bader's analysis of the density", "program": "our DFT code", "known_error": "In our tests on over 100 crystals, our DFT code's and VASP's mean charges of an element differed by 0.01 e in the median, and by about 0.3 e at most, in perchlorates, where our DFT code's match a calculation with all the electrons."}, "notes": ["A Bader charge is not an oxidation state: in a salt it's usually smaller, and in an alloy it also counts how the atoms share the space.", "Our own script averages the atoms' charges, and gives any maximum of the density on a bond between two like atoms of a non-metal or metalloid to those atoms.", "Electrons between the atoms, as in an electride, count as an atom's unless the density has a maximum there."], "structure": {"cell": {"a": 4.089, "c": 10.122}, "sites": [["Ca", "2d", "1/3", "2/3", 0.3304], ["Lu", "1a", 0, 0, 0], ["Se", "1b", 0, 0, 0.5], ["Se", "2d", "1/3", "2/3", 0.8435]], "relaxed_in": "r²SCAN", "starting_structure": "a calculated one from the Open Quantum Materials Database"}, "values": {"mean_charges_e": {"Ca": 1.45, "Lu": 1.75, "Se": -1.55}, "mean_basin_volumes_Å3": {"Ca": 13.7, "Lu": 15.5, "Se": 34.6}}, "ground_state": {"method": "r²SCAN", "program": "our DFT code", "energy_above_hull_meV_per_atom": 18, "magnetic_order": "none"}, "run_times": {"this_property": ["Our DFT code, r²SCAN single point with Bader charges (6 atoms, 576 k-points): 22 s on 4 vCPUs (Intel Xeon)."]}}